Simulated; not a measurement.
{"formula": "In4Se3", "space_group": "Pnnm", "property": "sound speeds, the Debye temperature, and rough estimates of the thermal conductivity", "method": {"name": "Christoffel's equation for sound, starting from the crystal as relaxed in r²SCAN+D4", "program": "dft", "in_general": "The elastic constants, from strained cells in the ground state's own method, give the speeds and the Debye temperature. Cahill's model gives the conductivity of a glass, and Slack's formula a rough one for the crystal, with no scattering calculated and the anharmonicity guessed from Poisson's ratio. In our test on 51 measured crystals, with r²SCAN's elastic constants, Slack's was typically off by a factor of 2.6, either way. The ground state's own program gives the stresses. Our own scripts fit the elastic constants to them, and apply the published formulas."}, "structure": {"cell": {"a": 12.415, "b": 15.744, "c": 4.091}, "sites": [["In", "4g", 0.0215, 0.1851, 0], ["In", "4g", 0.1092, 0.4221, 0], ["In", "4g", 0.1441, 0.0377, 0], ["In", "4g", 0.1628, 0.7116, 0], ["Se", "4g", 0.3463, 0.431, 0], ["Se", "4g", 0.3473, 0.101, 0], ["Se", "4g", 0.3636, 0.7676, 0]], "relaxed_in": "r²SCAN+D4", "starting_structure": "a calculated one from the Materials Project"}, "values": {"longitudinal_sound_speed_of_a_polycrystal_in_km/s": null, "shear_sound_speed_of_a_polycrystal_in_km/s": null, "Debye_mean_of_the_sound_speeds_in_km/s": null, "highest_sound_speed_in_any_direction_in_km/s": null, "lowest_sound_speed_in_any_direction_in_km/s": null, "acoustic_impedance_of_a_polycrystal_in_MRayl": null, "Debye_temperature_from_the_elastic_constants_in_K": null, "least_lattice_thermal_conductivity_at_300_K_by_Cahill's_model_in_W/(m_K)": null, "lattice_thermal_conductivity_at_300_K_by_Slack's_formula_in_W/(m_K)": null}, "notes_on_the_results": {"notes": ["Sound, from the elastic constants by the DFT code's r²SCAN+D4: not settled. By the program dftd4, D4's coefficients change steeply with the strain, as they do at a step in that term, so the stresses give no reliable elastic constants."]}, "run_times": {"this_calculation": ["r²SCAN+D4 relaxation in a fixed cell for the elastic constants, 7 runs (28 atoms, 64 k-points): from 55 s (3 steps) to 3.6 min (8 steps) on 16 vCPUs, summing to 16 min.", "r²SCAN+D4 single point for the elastic constants (28 atoms, 64 k-points): 99 s on 16 vCPUs (Intel Xeon).", "dftd4, D4 dispersion coefficients under strain (28 atoms): 1 s on 4 vCPUs (AMD EPYC).", "Together these used 4.7 vCPU-hours."]}}